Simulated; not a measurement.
{"formula": "Y2MoO3(SeO3)3", "space_group": "P-1", "property": "infrared spectrum", "method": {"name": "r²SCAN, from the harmonic vibrations at Γ and the Born charges", "program": "dft", "known_error": "In our tests of r²SCAN on 200 measured infrared and Raman lines of 41 crystals, half of the frequencies were within 1.6% and nine in ten within 7%, soft ones worst, but no intensity was compared with a measurement."}, "notes": ["By symmetry, the optical modes are 54Ag, seen in Raman spectra alone; and 51Au, seen in infrared spectra alone.", "Only a few kinds of bond are examined in naming a mode's motion, so it may also stretch others.", "The lines are at their harmonic, transverse frequencies. Stability away from Γ wasn't calculated. Intensities are areas, averaged over directions and for a mole of the formula as it's written. A relative one has the largest as 100, and is null where symmetry forbids the line. Only the main shares of the kinetic energy are given.", "The remaining notes are on the crystal's structure and ground state.", "In a wide-gap oxide of Ti, V, Nb, Ta, Mo or W, the gap in r²SCAN is typically 0 to 15% below the measured edge of absorption, by our tests."], "caution": "Some of these results are doubtful; see the notes after them.", "values": {"infrared_active_lines": 51, "strongest_line_cm-1": 568, "its_intensity_km_per_mol": 1641, "total_intensity_km_per_mol": 14274, "highest_polar_longitudinal_frequency_cm-1": 963, "lines": [{"frequency_cm-1": 61, "symmetry": "Ag", "relative_intensity": null, "raman_active": true, "kinetic_energy": "Se 33%, O 28%, Mo 20%"}, {"frequency_cm-1": 78, "symmetry": "Ag", "relative_intensity": null, "raman_active": true, "kinetic_energy": "Se 35%, O 28%, Y 24%"}, {"frequency_cm-1": 82, "symmetry": "Au", "relative_intensity": 1, "raman_active": false, "kinetic_energy": "Y 40%, Se 33%, O 24%"}, {"frequency_cm-1": 87, "symmetry": "Au", "relative_intensity": 0, "raman_active": false, "kinetic_energy": "O 35%, Se 28%, Y 23%"}, {"frequency_cm-1": 89, "symmetry": "Ag", "relative_intensity": null, "raman_active": true, "kinetic_energy": "Y 31%, Se 28%, Mo 20%"}, {"frequency_cm-1": 108, "symmetry": "Ag", "relative_intensity": null, "raman_active": true, "kinetic_energy": "Se 43%, O 32%, Mo 16%"}, {"frequency_cm-1": 110, "symmetry": "Au", "relative_intensity": 0, "raman_active": false, "kinetic_energy": "O 38%, Se 31%, Y 22%"}, {"frequency_cm-1": 117, "symmetry": "Ag", "relative_intensity": null, "raman_active": true, "kinetic_energy": "Y 44%, Se 32%, O 17%"}, {"frequency_cm-1": 128, "symmetry": "Ag", "relative_intensity": null, "raman_active": true, "kinetic_energy": "O 39%, Se 33%, Y 19%"}, {"frequency_cm-1": 130, "symmetry": "Au", "relative_intensity": 0, "raman_active": false, "kinetic_energy": "Se 47%, O 30%, Y 15%"}, {"frequency_cm-1": 131, "symmetry": "Ag", "relative_intensity": null, "raman_active": true, "kinetic_energy": "Se 36%, Y 27%, O 24%"}, {"frequency_cm-1": 142, "symmetry": "Ag", "relative_intensity": null, "raman_active": true, "kinetic_energy": "Se 45%, O 28%, Y 25%"}, {"frequency_cm-1": 142, "symmetry": "Au", "relative_intensity": 4, "raman_active": false, "kinetic_energy": "Se 46%, O 24%, Mo 15%"}, {"frequency_cm-1": 144, "symmetry": "Ag", "relative_intensity": null, "raman_active": true, "kinetic_energy": "Se 41%, Y 26%, O 22%"}, {"frequency_cm-1": 147, "symmetry": "Au", "relative_intensity": 5, "raman_active": false, "kinetic_energy": "Se 38%, O 32%, Y 21%"}, {"frequency_cm-1": 150, "symmetry": "Ag", "relative_intensity": null, "raman_active": true, "kinetic_energy": "Se 43%, O 33%, Y 19%"}, {"frequency_cm-1": 158, "symmetry": "Au", "relative_intensity": 8, "raman_active": false, "kinetic_energy": "Se 43%, O 26%, Y 20%"}, {"frequency_cm-1": 159, "symmetry": "Au", "relative_intensity": 1, "raman_active": false, "kinetic_energy": "Se 42%, O 37%, Y 17%"}, {"frequency_cm-1": 159, "symmetry": "Ag", "relative_intensity": null, "raman_active": true, "kinetic_energy": "Se 35%, O 29%, Y 26%"}, {"frequency_cm-1": 169, "symmetry": "Au", "relative_intensity": 2, "raman_active": false, "kinetic_energy": "O 39%, Se 28%, Y 22%"}, {"frequency_cm-1": 173, "symmetry": "Ag", "relative_intensity": null, "raman_active": true, "kinetic_energy": "O 51%, Y 27%, Se 19%"}, {"frequency_cm-1": 183, "symmetry": "Ag", "relative_intensity": null, "raman_active": true, "kinetic_energy": "O 40%, Se 33%, Y 23%"}, {"frequency_cm-1": 184, "symmetry": "Au", "relative_intensity": 2, "raman_active": false, "kinetic_energy": "O 58%, Y 17%, Se 16%"}, {"frequency_cm-1": 187, "symmetry": "Ag", "relative_intensity": null, "raman_active": true, "kinetic_energy": "O 47%, Y 30%, Se 21%"}, {"frequency_cm-1": 189, "symmetry": "Au", "relative_intensity": 19, "raman_active": false, "kinetic_energy": "Y 52%, O 30%, Se 17%"}, {"frequency_cm-1": 194, "symmetry": "Ag", "relative_intensity": null, "raman_active": true, "kinetic_energy": "Y 36%, O 32%, Se 18%"}, {"frequency_cm-1": 195, "symmetry": "Au", "relative_intensity": 2, "raman_active": false, "kinetic_energy": "O 40%, Se 20%, Mo 20%"}, {"frequency_cm-1": 199, "symmetry": "Au", "relative_intensity": 7, "raman_active": false, "kinetic_energy": "Y 43%, O 29%, Se 26%"}, {"frequency_cm-1": 202, "symmetry": "Ag", "relative_intensity": null, "raman_active": true, "kinetic_energy": "O 47%, Y 24%, Se 19%"}, {"frequency_cm-1": 205, "symmetry": "Au", "relative_intensity": 14, "raman_active": false, "kinetic_energy": "O 42%, Y 36%, Se 16%"}, {"frequency_cm-1": 208, "symmetry": "Ag", "relative_intensity": null, "raman_active": true, "kinetic_energy": "Y 40%, O 31%, Se 27%"}, {"frequency_cm-1": 209, "symmetry": "Au", "relative_intensity": 1, "raman_active": false, "kinetic_energy": "Y 41%, O 32%, Se 22%"}, {"frequency_cm-1": 217, "symmetry": "Au", "relative_intensity": 8, "raman_active": false, "kinetic_energy": "O 72%, Y 16%"}, {"frequency_cm-1": 217, "symmetry": "Ag", "relative_intensity": null, "raman_active": true, "kinetic_energy": "O 77%"}, {"frequency_cm-1": 220, "symmetry": "Ag", "relative_intensity": null, "raman_active": true, "kinetic_energy": "O 46%, Y 34%"}, {"frequency_cm-1": 223, "symmetry": "Au", "relative_intensity": 14, "raman_active": false, "kinetic_energy": "O 70%"}, {"frequency_cm-1": 228, "symmetry": "Ag", "relative_intensity": null, "raman_active": true, "kinetic_energy": "O 52%, Y 28%, Se 15%"}, {"frequency_cm-1": 233, "symmetry": "Ag", "relative_intensity": null, "raman_active": true, "kinetic_energy": "O 59%, Se 19%"}, {"frequency_cm-1": 236, "symmetry": "Au", "relative_intensity": 0, "raman_active": false, "kinetic_energy": "O 76%"}, {"frequency_cm-1": 243, "symmetry": "Au", "relative_intensity": 9, "raman_active": false, "kinetic_energy": "O 54%, Se 21%, Y 20%"}, {"frequency_cm-1": 245, "symmetry": "Ag", "relative_intensity": null, "raman_active": true, "kinetic_energy": "O 58%, Y 19%, Se 18%"}, {"frequency_cm-1": 251, "symmetry": "Au", "relative_intensity": 6, "raman_active": false, "kinetic_energy": "O 66%, Y 15%"}, {"frequency_cm-1": 256, "symmetry": "Au", "relative_intensity": 16, "raman_active": false, "kinetic_energy": "O 61%"}, {"frequency_cm-1": 261, "symmetry": "Ag", "relative_intensity": null, "raman_active": true, "kinetic_energy": "O 62%, Se 17%"}, {"frequency_cm-1": 265, "symmetry": "Ag", "relative_intensity": null, "raman_active": true, "kinetic_energy": "O 80%"}, {"frequency_cm-1": 272, "symmetry": "Au", "relative_intensity": 13, "raman_active": false, "kinetic_energy": "O 78%, Se 16%"}, {"frequency_cm-1": 277, "symmetry": "Ag", "relative_intensity": null, "raman_active": true, "kinetic_energy": "O 87%"}, {"frequency_cm-1": 281, "symmetry": "Au", "relative_intensity": 5, "raman_active": false, "kinetic_energy": "O 85%"}, {"frequency_cm-1": 286, "symmetry": "Ag", "relative_intensity": null, "raman_active": true, "kinetic_energy": "O 74%, Se 16%"}, {"frequency_cm-1": 296, "symmetry": "Au", "relative_intensity": 10, "raman_active": false, "kinetic_energy": "O 76%"}, {"frequency_cm-1": 296, "symmetry": "Ag", "relative_intensity": null, "raman_active": true, "kinetic_energy": "O 88%"}, {"frequency_cm-1": 302, "symmetry": "Ag", "relative_intensity": null, "raman_active": true, "kinetic_energy": "O 84%"}, {"frequency_cm-1": 311, "symmetry": "Au", "relative_intensity": 8, "raman_active": false, "kinetic_energy": "O 89%"}, {"frequency_cm-1": 319, "symmetry": "Au", "relative_intensity": 6, "raman_active": false, "kinetic_energy": "O 87%"}, {"frequency_cm-1": 326, "symmetry": "Ag", "relative_intensity": null, "raman_active": true, "kinetic_energy": "O 87%"}, {"frequency_cm-1": 336, "symmetry": "Au", "relative_intensity": 11, "raman_active": false, "kinetic_energy": "O 87%"}, {"frequency_cm-1": 348, "symmetry": "Ag", "relative_intensity": null, "raman_active": true, "kinetic_energy": "O 91%"}, {"frequency_cm-1": 352, "symmetry": "Au", "relative_intensity": 11, "raman_active": false, "kinetic_energy": "O 89%"}, {"frequency_cm-1": 356, "symmetry": "Ag", "relative_intensity": null, "raman_active": true, "kinetic_energy": "O 89%"}, {"frequency_cm-1": 360, "symmetry": "Ag", "relative_intensity": null, "raman_active": true, "kinetic_energy": "O 89%"}, {"frequency_cm-1": 365, "symmetry": "Au", "relative_intensity": 9, "raman_active": false, "kinetic_energy": "O 88%"}, {"frequency_cm-1": 370, "symmetry": "Ag", "relative_intensity": null, "raman_active": true, "kinetic_energy": "O 89%"}, {"frequency_cm-1": 372, "symmetry": "Au", "relative_intensity": 8, "raman_active": false, "kinetic_energy": "O 90%"}, {"frequency_cm-1": 383, "symmetry": "Au", "relative_intensity": 9, "raman_active": false, "kinetic_energy": "O 91%"}, {"frequency_cm-1": 385, "symmetry": "Ag", "relative_intensity": null, "raman_active": true, "kinetic_energy": "O 88%"}, {"frequency_cm-1": 401, "symmetry": "Ag", "relative_intensity": null, "raman_active": true, "kinetic_energy": "O 96%"}, {"frequency_cm-1": 401, "symmetry": "Au", "relative_intensity": 9, "raman_active": false, "kinetic_energy": "O 89%"}, {"frequency_cm-1": 409, "symmetry": "Ag", "relative_intensity": null, "raman_active": true, "kinetic_energy": "O 92%"}, {"frequency_cm-1": 416, "symmetry": "Au", "relative_intensity": 0, "raman_active": false, "kinetic_energy": "O 88%"}, {"frequency_cm-1": 419, "symmetry": "Ag", "relative_intensity": null, "raman_active": true, "kinetic_energy": "O 87%"}, {"frequency_cm-1": 423, "symmetry": "Au", "relative_intensity": 16, "raman_active": false, "kinetic_energy": "O 79%"}, {"frequency_cm-1": 431, "symmetry": "Ag", "relative_intensity": null, "raman_active": true, "kinetic_energy": "O 87%"}, {"frequency_cm-1": 446, "symmetry": "Au", "relative_intensity": 7, "raman_active": false, "kinetic_energy": "O 95%"}, {"frequency_cm-1": 474, "symmetry": "Ag", "relative_intensity": null, "raman_active": true, "kinetic_energy": "O 88%"}, {"frequency_cm-1": 475, "symmetry": "Au", "relative_intensity": 22, "raman_active": false, "kinetic_energy": "O 84%"}, {"frequency_cm-1": 479, "symmetry": "Ag", "relative_intensity": null, "raman_active": true, "kinetic_energy": "O 90%"}, {"frequency_cm-1": 487, "symmetry": "Au", "relative_intensity": 18, "raman_active": false, "kinetic_energy": "O 90%"}, {"frequency_cm-1": 504, "symmetry": "Au", "relative_intensity": 14, "raman_active": false, "kinetic_energy": "O 91%"}, {"frequency_cm-1": 507, "symmetry": "Ag", "relative_intensity": null, "raman_active": true, "kinetic_energy": "O 90%"}, {"frequency_cm-1": 518, "symmetry": "Ag", "relative_intensity": null, "raman_active": true, "kinetic_energy": "O 89%"}, {"frequency_cm-1": 522, "symmetry": "Au", "relative_intensity": 30, "raman_active": false, "kinetic_energy": "O 89%"}, {"frequency_cm-1": 568, "symmetry": "Au", "relative_intensity": 100, "raman_active": false, "kinetic_energy": "O 85%", "motion": "stretches Se–O"}, {"frequency_cm-1": 570, "symmetry": "Ag", "relative_intensity": null, "raman_active": true, "kinetic_energy": "O 85%", "motion": "stretches Se–O"}, {"frequency_cm-1": 627, "symmetry": "Au", "relative_intensity": 65, "raman_active": false, "kinetic_energy": "O 85%", "motion": "stretches Se–O"}, {"frequency_cm-1": 653, "symmetry": "Ag", "relative_intensity": null, "raman_active": true, "kinetic_energy": "O 88%", "motion": "stretches Se–O"}, {"frequency_cm-1": 659, "symmetry": "Au", "relative_intensity": 82, "raman_active": false, "kinetic_energy": "O 82%, Se 18%", "motion": "stretches Se–O"}, {"frequency_cm-1": 668, "symmetry": "Ag", "relative_intensity": null, "raman_active": true, "kinetic_energy": "O 82%, Se 18%", "motion": "stretches Se–O"}, {"frequency_cm-1": 670, "symmetry": "Au", "relative_intensity": 63, "raman_active": false, "kinetic_energy": "O 86%", "motion": "stretches Se–O"}, {"frequency_cm-1": 685, "symmetry": "Au", "relative_intensity": 37, "raman_active": false, "kinetic_energy": "O 84%, Se 15%", "motion": "stretches Se–O"}, {"frequency_cm-1": 693, "symmetry": "Ag", "relative_intensity": null, "raman_active": true, "kinetic_energy": "O 84%", "motion": "stretches Se–O"}, {"frequency_cm-1": 697, "symmetry": "Ag", "relative_intensity": null, "raman_active": true, "kinetic_energy": "O 84%, Se 15%", "motion": "stretches Se–O"}, {"frequency_cm-1": 728, "symmetry": "Au", "relative_intensity": 21, "raman_active": false, "kinetic_energy": "O 85%", "motion": "stretches Se–O"}, {"frequency_cm-1": 742, "symmetry": "Ag", "relative_intensity": null, "raman_active": true, "kinetic_energy": "O 84%", "motion": "stretches Se–O"}, {"frequency_cm-1": 778, "symmetry": "Au", "relative_intensity": 22, "raman_active": false, "kinetic_energy": "O 90%", "motion": "stretches Se–O"}, {"frequency_cm-1": 782, "symmetry": "Ag", "relative_intensity": null, "raman_active": true, "kinetic_energy": "O 90%", "motion": "stretches Se–O"}, {"frequency_cm-1": 809, "symmetry": "Ag", "relative_intensity": null, "raman_active": true, "kinetic_energy": "O 87%", "motion": "stretches Se–O"}, {"frequency_cm-1": 815, "symmetry": "Au", "relative_intensity": 8, "raman_active": false, "kinetic_energy": "O 87%", "motion": "stretches Se–O"}, {"frequency_cm-1": 826, "symmetry": "Ag", "relative_intensity": null, "raman_active": true, "kinetic_energy": "O 87%", "motion": "stretches Mo–O and Se–O"}, {"frequency_cm-1": 829, "symmetry": "Au", "relative_intensity": 36, "raman_active": false, "kinetic_energy": "O 86%", "motion": "stretches Se–O and Mo–O"}, {"frequency_cm-1": 837, "symmetry": "Ag", "relative_intensity": null, "raman_active": true, "kinetic_energy": "O 86%", "motion": "stretches Se–O"}, {"frequency_cm-1": 840, "symmetry": "Au", "relative_intensity": 43, "raman_active": false, "kinetic_energy": "O 85%"}, {"frequency_cm-1": 860, "symmetry": "Au", "relative_intensity": 43, "raman_active": false, "kinetic_energy": "O 87%", "motion": "stretches Mo–O"}, {"frequency_cm-1": 876, "symmetry": "Ag", "relative_intensity": null, "raman_active": true, "kinetic_energy": "O 83%", "motion": "stretches Mo–O"}, {"frequency_cm-1": 935, "symmetry": "Ag", "relative_intensity": null, "raman_active": true, "kinetic_energy": "O 94%", "motion": "stretches Mo–O"}, {"frequency_cm-1": 940, "symmetry": "Au", "relative_intensity": 24, "raman_active": false, "kinetic_energy": "O 93%", "motion": "stretches Mo–O"}]}, "structure": {"cell": {"a": 6.513, "b": 7.086, "c": 10.783, "alpha": 84.84, "beta": 73.19, "gamma": 86.46}, "sites": [["Y", "2i", 0.2027, 0.1825, 0.1686], ["Y", "2i", 0.2676, 0.3608, 0.4909], ["Mo", "2i", 0.2782, 0.1077, 0.7946], ["Se", "2i", 0.2026, 0.6604, 0.2167], ["Se", "2i", 0.2123, 0.8599, 0.5064], ["Se", "2i", 0.3424, 0.6368, 0.8578], ["O", "2i", 0.0402, 0.1916, 0.393], ["O", "2i", 0.0593, 0.8723, 0.1959], ["O", "2i", 0.0816, 0.6001, 0.3816], ["O", "2i", 0.1, 0.4996, 0.149], ["O", "2i", 0.1775, 0.8287, 0.8208], ["O", "2i", 0.2133, 0.1665, 0.9549], ["O", "2i", 0.2817, 0.0381, 0.5831], ["O", "2i", 0.3062, 0.3255, 0.7011], ["O", "2i", 0.3585, 0.662, 0.5403], ["O", "2i", 0.4269, 0.3453, 0.2706], ["O", "2i", 0.4499, 0.7282, 0.9617], ["O", "2i", 0.4533, 0.9752, 0.2323]], "relaxed_in": "r²SCAN", "starting_structure": "a measured one from the Crystallography Open Database"}, "ground_state": {"method": "r²SCAN", "program": "dft", "energy_above_hull_meV_per_atom": 0, "magnetic_order": "none"}, "notes_on_the_results": {"notes": ["The second strongest line, at 659 cm⁻¹, is 82% as strong as the strongest, so a small error could make them change places.", "The Born charges, as means over directions and each element's atoms, are 4.32 for Y, 5.15 for Mo, 3.15 for Se and −1.94 for O. A line's dipole needn't follow from the mean Born charges, since their principal values run from 3.79 to 6.31 for Mo, from 1.94 to 4.18 for Se and from −4.22 to −0.68 for O."]}, "run_times": {"this_property": ["r²SCAN DFPT Γ-point phonons, permittivity and Born charges with their ground state (36 atoms, 24 k-points, further k-points of its own for the field's response): 2.1 min on 16 vCPUs (AMD EPYC)."]}}